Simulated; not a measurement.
{"formula": "ScSnMoO6", "space_group": "P4_2nm", "property": "lattice thermal conductivity", "of": {"temperature_K": 600}, "method": {"name": "the phonons' Boltzmann equation with three-phonon, four-phonon and isotope scattering but none by spins, and wave-like tunnelling between branches, on forces from r²SCAN+U", "program": "The DFT code, phono3py 4.13 and FourPhonon 1.3, with our own scripts for the force constants", "known_error": "In our test of r²SCAN near 300 K on 44 crystals that are bonded in three dimensions, it lay typically 13% above single crystals' measured values and 50% above polycrystals', and one in ten was off by a factor of 2. None of those was a metal or a magnet, or held hydrogen."}, "notes": ["The crystal is taken as perfectly ordered, and any mixing of its elements on one kind of site, as in a solid solution, would usually lower the conductivity, and greatly if their masses differ widely.", "The conductivity is a mean over directions, for the perfect lattice as it is at 0 K, whether or not that survives to this temperature.", "The force constants were fitted to the forces in 78 randomly displaced supercells, with Born charges found by perturbation theory with PBEsol+U, on the crystal as relaxed in that, with a U of 4.38 eV on Mo.", "The forces are those of the antiferromagnetic state that was calculated, at 0 K. Heat that the spins carry is left out, and so is their scattering of phonons. That scattering would lower the lattice's part, above all where the spins are disordered. In our test at 300 K, MnF₂, MnO and MnTe, and NiO and Fe₂O₃ with a U, came out at 0.7 to 1.4 times their measured conductivities, but Cr₂O₃ at 3.4 times.", "The strongest bonds set the cubic forces' share, which says little of a loosely held atom.", "The carriers' medians are weighted by the heat that each mode carries, and that of the free path needn't be the product of the other two. These medians follow whichever modes still carry the heat, so more scattering can raise them.", "Branches are counted from the lowest at each wavevector.", "The phonons' mesh has 405 wavevectors, and a listed mode's share of the heat is that of all its equivalent wavevectors together. The modes nearest Γ also stand for the longer waves that the mesh misses, so their shares, and those of the lowest frequencies, depend on the mesh.", "Tunnelling between branches is in the conductivity, and is left out of the shares of the heat and of the medians.", "The heat capacity and the diffusivity too are the vibrations' alone.", "Wavevectors q are in the reciprocal axes of the conventional cell.", "The values leave out spin–orbit coupling.", "The remaining notes are on the crystal's structure and ground state.", "The gap in r²SCAN+U may be too narrow, but a U on Mo or W can also open a gap in a crystal that is really a metal.", "r²SCAN+U can choose the wrong magnetic order, or give one to a crystal that really has none.", "A U can give moments to a compound with one d electron that really has none, as it does the metal SrVO₃, and VO₂, whose ions really pair."], "values": {"conductivity_W_per_m_K": 6.4, "conductivity_by_axis_W_per_m_K": {"a": 6.4, "b": 6.4, "c": 6.5}, "isotopically_pure_conductivity_W_per_m_K": 6.5, "conductivity_in_100_nm_grains_W_per_m_K": 4.8, "frequency_below_which_heat_is_carried_in_100_nm_grains_cm-1": {"50%": 99, "90%": 253}, "percent_of_heat_by_the_lowest_three_branches_in_100_nm_grains": 60, "lattice_thermal_diffusivity_mm2_per_s": 2.0, "isochoric_heat_capacity_MJ_per_m3_K": 3.24, "heat_carriers": {"median_free_path_nm": 23, "median_speed_km_per_s": 3.8, "median_lifetime_ps": 5.1, "percent_of_heat_capacity_that_carries_half_the_heat": 0.69}, "frequency_below_which_heat_is_carried_cm-1": {"50%": 81, "90%": 220}, "percent_of_heat_by_frequency_cm-1": {"0 to 50": 20, "50 to 100": 43, "100 to 150": 19, "150 to 200": 6, "200 to 250": 5, "250 to 300": 3, "over 300": 4}, "percent_of_heat_by_branch": {"1": 30, "2": 19, "3": 20, "4": 5, "5": 4, "6": 2, "7 to 54": 19}, "modes_that_carry_the_most_heat": [{"branch": 3, "at": "q = (1/9, 0, 1/5)", "equivalent_wavevectors": 8, "frequency_cm-1": 81, "speed_km_per_s": 7.6, "lifetime_ps": 7.9, "percent_of_heat": 4.9}, {"branch": 3, "at": "q = (1/9, 0, 0)", "equivalent_wavevectors": 4, "frequency_cm-1": 55, "speed_km_per_s": 6.8, "lifetime_ps": 16, "percent_of_heat": 4.9}, {"branch": 1, "at": "q = (1/9, 0, 0)", "equivalent_wavevectors": 4, "frequency_cm-1": 33, "speed_km_per_s": 4.1, "lifetime_ps": 43, "percent_of_heat": 4.9}, {"branch": 1, "at": "q = (1/9, 0, 1/5)", "equivalent_wavevectors": 8, "frequency_cm-1": 41, "speed_km_per_s": 3.8, "lifetime_ps": 26, "percent_of_heat": 3.9}, {"branch": 3, "at": "q = (0, 0, 1/5)", "equivalent_wavevectors": 2, "frequency_cm-1": 59, "speed_km_per_s": 8.3, "lifetime_ps": 20, "percent_of_heat": 3.8}, {"branch": 1, "at": "q = (2/9, 1/9, 0)", "equivalent_wavevectors": 8, "frequency_cm-1": 64, "speed_km_per_s": 6.3, "lifetime_ps": 7.2, "percent_of_heat": 2.5}, {"branch": 2, "at": "q = (1/9, 0, 1/5)", "equivalent_wavevectors": 8, "frequency_cm-1": 54, "speed_km_per_s": 5.1, "lifetime_ps": 8.2, "percent_of_heat": 2.3}, {"branch": 2, "at": "q = (1/9, 0, 0)", "equivalent_wavevectors": 4, "frequency_cm-1": 47, "speed_km_per_s": 5.8, "lifetime_ps": 9.4, "percent_of_heat": 2.1}], "heat_capacity_weighted_anharmonic_linewidth_percent_of_frequency": 3.8, "cubic_forces_at_classical_thermal_displacements_percent_of_harmonic": 20, "four_phonon_percent_of_heat_carrying_phonons_scattering": 8, "tunnelling_percent_of_conductivity": 13}, "structure": {"cell": {"a": 4.71, "c": 9.556}, "sites": [["Sc", "2a", 0, 0, 0], ["Sn", "2a", 0, 0, 0.3368], ["Mo", "2a", 0, 0, 0.6691], ["O", "4c", 0.1894, 0.1894, 0.5093], ["O", "4c", 0.1943, 0.1943, 0.8312], ["O", "4c", 0.2106, 0.2106, 0.1744]], "relaxed_in": "r²SCAN+U (U = 2.7 eV on Mo)", "starting_structure": "a calculated one from the Alexandria database"}, "ground_state": {"method": "r²SCAN+U", "program": "dft", "energy_above_hull_meV_per_atom": 28, "magnetic_order": "antiferromagnetic"}, "notes_on_the_results": {"notes": ["The conductivity would be 7% higher without four-phonon scattering, and unchanged in the relaxation-time approximation.", "Our own correction for the longest sound waves, which phono3py's mesh samples poorly, gives 13% of the conductivity.", "The grains' walls are taken to scatter every phonon. The conductivity in grains includes 0.84 W/(m K) of tunnelling, which was calculated again with the walls' scattering added to the modes' widths.", "Tunnelling isn't calculated again for the mean values without four-phonon scattering and with one isotope of each element, but is held at 0.84 W/(m K).", "By the fitted force constants, the lowest optical mode at Γ is 105 cm⁻¹, moving the atoms mostly perpendicular to c, with 66% of its kinetic energy on Sn and 25% on Mo; and the lowest mode of the waves that double the cell, at Z, is 64 cm⁻¹, moving the atoms mostly perpendicular to c, with 41% of its kinetic energy on Sn, 28% on Mo, 16% on Sc and 15% on O. A mode can be low because its atoms are heavy, so these shares needn't show which atom is held most loosely.", "A separate calculation of its harmonic spectrum, by frozen waves, found no imaginary mode at its own wavevectors."]}, "run_times": {"this_property": ["Drawing of randomly displaced supercells: 2 s on 4 vCPUs (AMD EPYC).", "r²SCAN+U single point, 82 runs (spin-polarised): from 15 s (54 atoms, 2×2×2 k-mesh) to 91 s (90 atoms, 2×2×2 k-mesh) on 16 vCPUs, summing to 44 min.", "PBEsol+U single point, 5 runs (18 atoms, spin-polarised): from 15 s (32 k-points, light settings) to 40 s (192 k-points) on 4 vCPUs, summing to 1.8 min.", "PBEsol+U search for the lowest filling of the orbitals, 2 runs (18 atoms, 18 k-points, spin-polarised, light settings): 12 to 59 s each on 4 vCPUs (Intel Xeon).", "PBEsol+U relaxation (18 atoms, 75 k-points, spin-polarised, 6 steps): 14 s on 16 vCPUs (AMD EPYC).", "PBEsol+U single point with band energies, 2 runs (18 atoms, 192 k-points, spin-polarised): 17 s (bands at 23 k-points) and 18 s (bands at 87 k-points) on 16 vCPUs (AMD EPYC).", "PBEsol+U DFPT permittivity and Born charges with their ground state (18 atoms, 64 k-points, further k-points of its own for the field's response, spin-polarised): 42 s on 16 vCPUs (AMD EPYC).", "phono3py and FourPhonon, phonon Boltzmann transport with three-phonon scattering and randomly sampled four-phonon processes, after a fit of force constants to given forces (18 atoms, 405 three-phonon q-points): 2.8 min on 16 vCPUs (AMD EPYC).", "Together these used 13 vCPU-hours."]}}